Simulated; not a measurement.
{"formula": "SrLaFeSnO6", "space_group": "Pc", "property": "orbital make-up of the electronic states", "method": {"name": "r²SCAN+U (U = 2.5 eV on Fe), with Löwdin's projections of the states", "program": "our DFT code", "known_error": "In our tests on eleven compounds of Cr to Ni, VASP's U, which acts on other orbitals than our DFT code's, gave the d states 1 to 9 points more of the valence edge, in one made the lowest empty state another band's, and moved the d states' centre up by up to 0.4 eV and the anion's p down by up to 0.6 in the five where those were compared, while another choice of orbitals often changes a share by 10 to 60% of itself."}, "notes": ["Our DFT code projects the states on free atoms' orbitals, made orthogonal by Löwdin's method, and our own script averages over energy, so counts and shares are approximate.", "A shell's centre is the mean energy of the middle 80% of its filled states, over all its element's atoms, and its marks are the means around their 10% and 90% points. Its count includes its share of the bonds, so a formally empty shell has one too.", "What a shell has below the lowest energy that is counted, as in the 2s bands of N, O and F, is left out, so its count can be short.", "Energies are from the valence-band top, and states are counted down to −12 eV, or −17 for Sn 5s. A shell may have gaps between its marks, so its centre is a mean and needn't be a level. Weight in a distant band can pull a mark far out, and the centre too.", "The U lowers the filled states of the shell that it acts on and raises the empty ones, so these figures depend on its size.", "The shares of the highest filled and the lowest empty state are means over any states that are degenerate with them. Those within 0.3 eV can differ, since a flatter band nearby can outweigh that state.", "The rest of the states lies in shells that aren't named, such as most elements' outer s, or in no orbital, as between the atoms. Most metals' empty p shells aren't projected on, so their neighbours' counts and shares take in part of that weight.", "The empty d shell of Sr is projected on for the shares, and not for the counts.", "The d shells of Sr and La are wide enough to take in part of the neighbours' states, so their weight in the filled states can be too high.", "The f shell of La is empty in the free atom, so its count is mixed in from other states, and its weight in the filled states depends much on the projection.", "These states are calculated without spin–orbit coupling, which would split Sn 5p.", "The remaining notes are on the crystal's structure and ground state.", "In our tests on oxides, the gap in r²SCAN with a U missed measured ones by 0.5 eV on average, and was about as often too wide as too narrow.", "r²SCAN+U can choose the wrong magnetic order, or give one to a crystal that really has none."], "structure": {"cell": {"a": 5.644, "b": 5.68, "c": 9.771, "beta": 125.16}, "sites": [["Sr", "2a", 0, 0.2231, 0], ["La", "2a", 0.4846, 0.2874, 0.4993], ["Fe", "2a", 0.2445, 0.2481, 0.7504], ["Sn", "2a", 0.7441, 0.2466, 0.2498], ["O", "2a", 0.0064, 0.4708, 0.7877], ["O", "2a", 0.0783, 0.0371, 0.292], ["O", "2a", 0.4264, 0.4731, 0.2117], ["O", "2a", 0.4906, 0.0421, 0.7078], ["O", "2a", 0.5586, 0.2707, 0.9974], ["O", "2a", 0.9128, 0.236, 0.5016]], "relaxed_in": "r²SCAN+U (U = 2.5 eV on Fe)", "starting_structure": "a calculated one from the Materials Project"}, "values": {"filled_shells": {"La 5d": {"electrons_per_atom": 1.2, "centre_eV": -2.62, "lower_mark_eV": -4.9, "upper_mark_eV": -1.2}, "La 4f": {"electrons_per_atom": 0.2, "centre_eV": -1.8, "lower_mark_eV": -4.1, "upper_mark_eV": -0.8}, "Fe 3d": {"electrons_per_atom": 5.6, "centre_eV": -5.56, "lower_mark_eV": -6.8, "upper_mark_eV": -1.7}, "Sn 5s": {"electrons_per_atom": 0.6, "centre_eV": -6.68, "lower_mark_eV": -7.4, "upper_mark_eV": -3.8}, "Sn 5p": {"electrons_per_atom": 0.9, "centre_eV": -3.92, "lower_mark_eV": -5.5, "upper_mark_eV": -1.8}, "O 2p": {"electrons_per_atom": 5.1, "centre_eV": -2.12, "lower_mark_eV": -4.9, "upper_mark_eV": -0.7}}, "shares_within_0.3_eV_of_the_valence_band_top_percent": {"O 2p": 80, "Fe 3d": 14, "La 5d": 1, "Sn 5p": 1, "the rest": 4}, "shares_within_0.3_eV_of_the_conduction_band_bottom_percent": {"Fe 3d": 88, "O 2p": 8, "La 5d": 1, "La 4f": 1, "Sn 5s": 1, "the rest": 1}, "shares_of_the_highest_filled_state_percent": {"O 2p": 79, "Fe 3d": 16, "La 5d": 1, "the rest": 4}, "shares_of_the_lowest_empty_state_percent": {"Fe 3d": 87, "O 2p": 7, "La 5d": 1, "La 4f": 1, "Sn 5s": 1, "Sn 5p": 1, "Sr 4d": 1, "the rest": 1}}, "ground_state": {"method": "r²SCAN+U", "program": "our DFT code", "energy_above_hull_meV_per_atom": 24, "magnetic_order": "antiferromagnetic"}, "run_times": {"this_property": ["Our DFT code, r²SCAN+U single point with density of states, 2 runs (40 atoms, 4×4×4 k-mesh, 448-point k-mesh for the density of states, spin-polarised): 6.2 to 7.0 min each on 16 vCPUs (AMD EPYC).", "Of these, the runs added for the analysis of the shells (methods run: r²SCAN+U) used 1.9 vCPU-hours.", "Of these, the runs added for the analysis of the band edges (methods run: r²SCAN+U) used 98 vCPU-minutes.", "A calculation may also rest on runs that weren't added for it."]}}